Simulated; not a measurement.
{"formula": "MoO3", "space_group": "Pnma", "property": "electric field gradients and quadrupole couplings", "method": {"name": "r²SCAN", "program": "dft", "known_error": "In our tests on 74 crystals, 83 quadrupole couplings of various elements lay typically 10% from the measured ones, and within 25% four times in five, though small ones can be far off."}, "notes": ["The gradients are for atoms at rest. Vzz is the tensor's principal value of largest size. A coupling is the size of eQVzz/h, for the isotope's tabulated quadrupole moment Q (Stone, IAEA, INDC(NDS)-0833, 2021). A site's number counts its element's sites in the structure's order.", "The remaining notes are on the crystal's structure and ground state.", "A crystal with this formula and space group has been made, but this one began from another, predicted structure, and needn't have the same arrangement of atoms.", "The gap in r²SCAN is typically 20 to 30% too narrow, by our tests."], "caution": "Some of these results are doubtful; see the notes after them.", "structure": {"cell": {"a": 7.186, "b": 5.565, "c": 5.523}, "sites": [["Mo", "4c", 0.2592, 0.25, 0.167], ["O", "4c", 0.4968, 0.25, 0.3115], ["O", "8d", 0.2151, 0.5078, 0.4743]], "relaxed_in": "r²SCAN", "starting_structure": "a guess, made by putting other elements into another crystal's structure, and relaxing or resizing it with learned potentials"}, "values": {"sites": {"Mo": {"Vzz_1e21_V_per_m2": -9.05, "asymmetry": 0.81, "isotope": "95Mo", "quadrupole_coupling_size_MHz": 4.81, "highest_NQR_line_MHz": 1.31}, "O1": {"Vzz_1e21_V_per_m2": 6.74, "asymmetry": 0.0, "Vzz_axis": "along a (towards a neighbouring Mo)", "isotope": "17O", "quadrupole_coupling_size_MHz": 4.17, "highest_NQR_line_MHz": 1.25}, "O2": {"Vzz_1e21_V_per_m2": -2.01, "asymmetry": 0.83, "Vzz_axis": "at 82° to its shortest bond (to Mo)", "isotope": "17O", "quadrupole_coupling_size_MHz": 1.24, "highest_NQR_line_MHz": 0.339}}}, "ground_state": {"method": "r²SCAN", "program": "dft", "energy_above_hull_meV_per_atom": 0, "magnetic_order": "none"}, "notes_on_the_results": {"notes": ["By Löwdin's projections, O1's p orbital along the axis of Vzz holds 1.50 electrons, and the two across it 1.67 each on average; O2's p orbital along the axis of Vzz holds 1.61 electrons, and the two across it 1.55 each on average. These counts move charge from anions to cations, so they compare only between sites with like neighbours, and to about 0.03 electron. In our tests an imbalance of under 0.2 electron followed the gradient poorly.", "Where the asymmetry is near 1, Vzz's sign and axis say little."]}, "run_times": {"this_property": ["r²SCAN single point with electric field gradients (16 atoms, 200 k-points): 14 s on 4 vCPUs (AMD EPYC).", "r²SCAN single point (16 atoms, 200 k-points): 20 s on 4 vCPUs (AMD EPYC).", "Together these used 2.3 vCPU-minutes."]}}